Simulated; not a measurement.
{"formula": "LiTa3O8", "space_group": "C2/c", "property": "point defect", "of": {"defect": "interstitial H"}, "method": {"name": "DD-RSH-CAM supercell at one k-point, with the atoms held where r²SCAN left them after a search in PBEsol, and corrected for its size", "program": "VASP 6.6.1, with our DFT code for the band gap and the permittivities, and pydefect 0.10.1 for the correction"}, "notes": ["Charges from +1 to −1 were calculated, in a supercell of 96 atoms whose images lie 10.1 Å apart. There, at one mean-value k-point, away from Γ, VASP relaxed eleven defect structures with PBEsol, and then, with r²SCAN, the best at each charge that the defect held. A relaxation stops, often at its first step in the second functional, once it is predicted to gain under 4 meV more in the first or 8 meV in the second, and that gain is counted. One that runs out of steps may have up to 50 meV left. The size correction (after Kumagai and Oba) uses a static permittivity of 24 to 30 by axis.", "Only its likeliest places were calculated, so a lower one may have been missed.", "The remaining notes are on the crystal's structure and ground state.", "In a wide-gap oxide of Ti, V, Nb, Ta, Mo or W, the gap in r²SCAN is typically 0 to 15% below the measured edge of absorption, by our tests."], "caution": "Some of these results are doubtful; see the notes after them.", "structure": {"cell": {"a": 9.429, "b": 11.566, "c": 5.045, "beta": 90.94}, "sites": [["Li", "4e", 0, 0.1572, 0.25], ["Ta", "4e", 0, 0.6692, 0.25], ["Ta", "8f", 0.2406, 0.0868, 0.7463], ["O", "8f", 0.1166, 0.3219, 0.0754], ["O", "8f", 0.1167, 0.1969, 0.6048], ["O", "8f", 0.1325, 0.4365, 0.5817], ["O", "8f", 0.1461, 0.0491, 0.064]], "relaxed_in": "r²SCAN", "starting_structure": "a measured one from the Crystallography Open Database"}, "values": {"stable_charges": null, "transition_levels": null}, "ground_state": {"method": "r²SCAN", "program": "our DFT code", "energy_above_hull_meV_per_atom": 0, "magnetic_order": "none"}, "notes_on_the_results": {"notes": ["VASP then ran DD-RSH-CAM on three of the defect's structures and on the perfect cell, with the atoms held. Those are the states that were stable in r²SCAN or might become so, and the hybrid hasn't tested any other charge. The valence-band top is the perfect cell's highest level, moved by r²SCAN's step from its k-point to the true top, and the gap of 6.1 eV is DD-RSH-CAM's by our DFT code. These values leave out spin–orbit coupling, which narrows the ground state's gap by 0.03 eV. DD-RSH-CAM's share of exact exchange falls from 100% at short range to 21% at long range, which is the inverse of the crystal's electronic permittivity, and is half way between at 0.3 Å. Where a band edge is made of d levels whose shell isn't full, DD-RSH-CAM's gap can be far too wide: by 1 to 3 eV in the monoxides from MnO to NiO (Liu et al., 2020, J. Phys.: Condens. Matter 32, 015502). In our tests it is 0.7 eV too wide in TiO₂, whose shell is empty, and in LiCoO₂, whose cobalt has no moment, it is 6.5 eV where HSE06 gives 4.2.", "Its levels in DD-RSH-CAM aren't settled, since at a charge of 0 a carrier has a wide orbital, which in so small a cell gains up to 0.4 eV too much by exchange with itself.", "Counting from the valence-band top, the study from r²SCAN's energies, in HSE06's gap of 4.9 eV, has (+1/0) at 4.61 eV; (0/−1) unsettled at 4.88 eV. That puts (+1/0) 0.33 eV below HSE06's conduction-band bottom. That study's energy at a charge of 0 isn't plain r²SCAN's, whose self-interaction tends to spread a carrier. The trapped electron's energy is taken from its orbital, as calculated in the same structure without that carrier. Not all of that study's levels are settled.", "These further numbers aren't settled. By DD-RSH-CAM's own states, at +1, 0 and −1, (+1/0) lies 0.53 eV below the conduction-band bottom, and (0/−1) lies 0.31 eV below the conduction-band bottom. The energy of so spread an electron depends on the cell. At its one k-point, the perfect crystal's lowest empty level lies 0.00 eV above the conduction-band bottom, and the electron gains up to 0.37 eV by exchange with itself.", "The remaining notes are on the crystal's structure and ground state.", "The crystal's relaxation moved far from the starting structure."], "on_the_method": {"known_error": "This sort of defect wasn't checked systematically, but donors' levels deeper than 0.1 eV were 0.4 eV from measured ones on average, and anion vacancies' 0.2 eV."}}, "run_times": {"this_property": ["Our DFT code, r²SCAN DFPT permittivity and Born charges with their ground state (24 atoms, 36 k-points, further k-points of its own for the field's response): 11 s on 16 vCPUs (AMD EPYC).", "Our DFT code, RPA@r²SCAN dielectric matrix at one q-point with its ground state (24 atoms, 2 k-points, 1,147 empty bands, 150 eV screening cutoff): 28 s on 16 vCPUs (AMD EPYC).", "Our DFT code, DD-RSH-CAM single point (24 atoms, 24 k-points): 82 s on 16 vCPUs (AMD EPYC).", "Our DFT code, DD-RSH-CAM's screened stand-in single point with band energies (24 atoms, 24 k-points, bands at 3 k-points): 2.3 min on 16 vCPUs (AMD EPYC).", "Our DFT code, r²SCAN single point (24 atoms, 36 k-points): 11 s on 4 vCPUs (AMD EPYC).", "Our DFT code, HSE06 single point with band energies (24 atoms, 24 k-points, bands at 3 k-points): 90 s on 16 vCPUs (AMD EPYC).", "Our DFT code, r²SCAN single point with band energies (24 atoms, 90 k-points, bands at 4 k-points): 9 s on 16 vCPUs (AMD EPYC).", "Our DFT code, r²SCAN DFPT Γ-point phonons, permittivity and Born charges with their ground state (24 atoms, 36 k-points, further k-points of its own for the field's response): 46 s on 16 vCPUs (AMD EPYC).", "pydefect, finite-size charge corrections, 20 runs: 2 to 4 s each on 4 vCPUs, summing to 51 s.", "Its runs, timed or not, include those on the perfect crystal, and the semilocal search for the defect's structures."]}}